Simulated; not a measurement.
{"material": "amorphous Mg₀.₆Y₀.₄O₁.₂ on GaN", "family": "amorphous insulators on GaN and silicon carbide", "design": {"channel": "GaN", "host": "Mg", "guest": "Y", "share": 0.4, "nitrogen": 0}, "what": "one periodic stack of amorphous Mg₀.₆Y₀.₄O₁.₂ and GaN(0001), with two interfaces", "formula": "Ga120Mg33Y22H18N120O75", "method": "Quenched from the melt with the learned potential PET-MAD, and partly relaxed in r²SCAN with the channel's inner planes held. The barriers use this stack's line-up, HSE06 edges for the channel, and dielectric-dependent PBE0 edges for the vibrating glass. The channel is two mirrored halves, whose backs are capped with hydrogen and face each other across a gap.", "check_against_measurements": {"summary": "Barriers for holes were compared with 18 photoemission values from three groups, mostly of simple oxides on GaN. A change of insulator within one group's values was 0.63 eV off, against 1.03 eV for predicting no change, but among the metal oxides alone it was hardly better than predicting no change. Barriers for electrons failed the same check (1.6 eV off, no better than no change), and oxynitrides, the interface's own dipole and the other properties are unchecked.", "properties": {"barrier for holes": {"bar": "missed, with an error in a change of 0.63 eV, where 0.5 was allowed and predicting no change gives 1.03", "least_change_taken_as_resolved": "0.65 eV"}}, "failed": {"barrier for electrons": "an error in a change of 1.63 eV, against a bar of 0.50 and 1.60 for predicting no change"}}, "caveats": ["The hybrid's gaps of these glasses can miss those of real films by about 2 eV either way. Silica's is 9.9 eV against a measured 8.9 (Afanas'ev and Stesmans, 2000), and MgO's barriers on GaN are 2.3 eV for holes and 0.1 for electrons, against a measured 1.2 and 2.8 (Supardan and colleagues, 2019)."], "why_null": "On GaN, this method put the conduction edge about 3 eV too low for MgO, and 1.5 eV too high for an oxide of Al and Ti, so it gives no barrier for electrons for insulators like those.", "caution": "Some of these results are doubtful; see the notes after them.", "against_photoemission": "This very pair wasn't compared. In the check's MgO on GaN, the insulator's conduction edge over the channel's valence edge is 2.91 eV below one group's measured value, and the barrier for holes is 1.12 eV above one group's measured value. This design may miss by another amount.", "quench_ps": 13.8, "barriers_ev": {"electrons": null, "holes": 1.783}, "r2scan_gap_at_one_k_point_ev": 2.167, "largest_force_left_ev_angstrom": 0.041, "structure_from_learned_potential": {"lattice_angstrom": [[9.567, 5.524, 0.0], [-9.567, 5.524, 0.0], [0.0, 0.0, 47.197]], "sites_fractional": [["Ga", 0.9984, 0.4985, 0.5941], ["Ga", 0.1645, 0.8318, 0.5937], ["Ga", 0.9996, 0.0015, 0.5943], ["Ga", 0.1619, 0.3314, 0.5937], ["Ga", 0.3316, 0.6698, 0.5941], ["Ga", 0.3311, 0.169, 0.5933], ["Ga", 0.5001, 0.5044, 0.5932], ["Ga", 0.6686, 0.8363, 0.595], ["Ga", 0.5018, 0.0033, 0.5945], ["Ga", 0.6695, 0.3344, 0.5943], ["Ga", 0.8294, 0.6648, 0.5951], ["Ga", 0.8322, 0.1676, 0.5956], ["N", 0.1647, 0.6663, 0.5804], ["N", 0.3326, 0.0007, 0.5812], ["N", 0.165, 0.1669, 0.5801], ["N", 0.3304, 0.501, 0.581], ["N", 0.5006, 0.8352, 0.5814], ["N", 0.5014, 0.3356, 0.5812], ["N", 0.6673, 0.6701, 0.5806], ["N", 0.8333, 0.0023, 0.581], ["N", 0.6671, 0.168, 0.5807], ["N", 0.8329, 0.5016, 0.5807], ["N", 0.9971, 0.8322, 0.5813], ["N", 0.9967, 0.332, 0.5804], ["Ga", 0.1663, 0.6663, 0.5393], ["Ga", 0.3335, 1.0, 0.5396], ["Ga", 0.1662, 0.1666, 0.5391], ["Ga", 0.3327, 0.5001, 0.5395], ["Ga", 0.5004, 0.8336, 0.5397], ["Ga", 0.5006, 0.3336, 0.5395], ["Ga", 0.6673, 0.6676, 0.5394], ["Ga", 0.8333, 0.0006, 0.5397], ["Ga", 0.6672, 0.1669, 0.5395], ["Ga", 0.8334, 0.5004, 0.5395], ["Ga", 0.9993, 0.833, 0.5397], ["Ga", 0.9991, 0.3328, 0.5394], ["N", 0.0, 0.5, 0.5259], ["N", 0.1667, 0.8333, 0.5259], ["N", 0.0, 0.0, 0.5259], ["N", 0.1667, 0.3333, 0.5259], ["N", 0.3333, 0.6667, 0.5259], ["N", 0.3333, 0.1667, 0.5259], ["N", 0.5, 0.5, 0.5259], ["N", 0.6667, 0.8333, 0.5259], ["N", 0.5, 0.0, 0.5259], ["N", 0.6667, 0.3333, 0.5259], ["N", 0.8333, 0.6667, 0.5259], ["N", 0.8333, 0.1667, 0.5259], ["Ga", 0.0, 0.5, 0.4844], ["Ga", 0.1667, 0.8333, 0.4844], ["Ga", 0.0, 0.0, 0.4844], ["Ga", 0.1667, 0.3333, 0.4844], ["Ga", 0.3333, 0.6667, 0.4844], ["Ga", 0.3333, 0.1667, 0.4844], ["Ga", 0.5, 0.5, 0.4844], ["Ga", 0.6667, 0.8333, 0.4844], ["Ga", 0.5, 0.0, 0.4844], ["Ga", 0.6667, 0.3333, 0.4844], ["Ga", 0.8333, 0.6667, 0.4844], ["Ga", 0.8333, 0.1667, 0.4844], ["N", 0.1667, 0.6667, 0.4709], ["N", 0.3333, 1.0, 0.4709], ["N", 0.1667, 0.1667, 0.4709], ["N", 0.3333, 0.5, 0.4709], ["N", 0.5, 0.8333, 0.4709], ["N", 0.5, 0.3333, 0.4709], ["N", 0.6667, 0.6667, 0.4709], ["N", 0.8333, 1.0, 0.4709], ["N", 0.6667, 0.1667, 0.4709], ["N", 0.8333, 0.5, 0.4709], ["N", 0.0, 0.8333, 0.4709], ["N", 1.0, 0.3333, 0.4709], ["Ga", 0.1667, 0.6667, 0.4294], ["Ga", 0.3333, 1.0, 0.4294], ["Ga", 0.1667, 0.1667, 0.4294], ["Ga", 0.3333, 0.5, 0.4294], ["Ga", 0.5, 0.8333, 0.4294], ["Ga", 0.5, 0.3333, 0.4294], ["Ga", 0.6667, 0.6667, 0.4294], ["Ga", 0.8333, 1.0, 0.4294], ["Ga", 0.6667, 0.1667, 0.4294], ["Ga", 0.8333, 0.5, 0.4294], ["Ga", 0.0, 0.8333, 0.4294], ["Ga", 1.0, 0.3333, 0.4294], ["N", 0.0, 0.5, 0.4158], ["N", 0.1667, 0.8333, 0.4158], ["N", 0.0, 0.0, 0.4158], ["N", 0.1667, 0.3333, 0.4158], ["N", 0.3333, 0.6667, 0.4158], ["N", 0.3333, 0.1667, 0.4158], ["N", 0.5, 0.5, 0.4158], ["N", 0.6667, 0.8333, 0.4158], ["N", 0.5, 0.0, 0.4158], ["N", 0.6667, 0.3333, 0.4158], ["N", 0.8333, 0.6667, 0.4158], ["N", 0.8333, 0.1667, 0.4158], ["Ga", 0.0, 0.5, 0.3744], ["Ga", 0.1667, 0.8333, 0.3744], ["Ga", 0.0, 0.0, 0.3744], ["Ga", 0.1667, 0.3333, 0.3744], ["Ga", 0.3333, 0.6667, 0.3744], ["Ga", 0.3333, 0.1667, 0.3744], ["Ga", 0.5, 0.5, 0.3744], ["Ga", 0.6667, 0.8333, 0.3744], ["Ga", 0.5, 0.0, 0.3744], ["Ga", 0.6667, 0.3333, 0.3744], ["Ga", 0.8333, 0.6667, 0.3744], ["Ga", 0.8333, 0.1667, 0.3744], ["N", 0.1667, 0.6667, 0.3608], ["N", 0.3333, 1.0, 0.3608], ["N", 0.1667, 0.1667, 0.3608], ["N", 0.3333, 0.5, 0.3608], ["N", 0.5, 0.8333, 0.3608], ["N", 0.5, 0.3333, 0.3608], ["N", 0.6667, 0.6667, 0.3608], ["N", 0.8333, 1.0, 0.3608], ["N", 0.6667, 0.1667, 0.3608], ["N", 0.8333, 0.5, 0.3608], ["N", 0.0, 0.8333, 0.3608], ["N", 1.0, 0.3333, 0.3608], ["H", 0.3333, 1.0, 0.3392], ["H", 0.1667, 0.1667, 0.3392], ["H", 0.3333, 0.5, 0.3392], ["H", 0.5, 0.8333, 0.3392], ["H", 0.6667, 0.6667, 0.3392], ["H", 0.6667, 0.1667, 0.3392], ["H", 0.8333, 0.5, 0.3392], ["H", 0.0, 0.8333, 0.3392], ["H", 1.0, 0.3333, 0.3392], ["Ga", 0.9994, 0.5021, 1.0], ["Ga", 0.1672, 0.8336, 0.9992], ["Ga", 0.9988, 0.0006, 0.9997], ["Ga", 0.1702, 0.3348, 0.0011], ["Ga", 0.3323, 0.666, 0.0002], ["Ga", 0.3381, 0.1653, 0.9989], ["Ga", 0.4986, 0.4987, 0.9999], ["Ga", 0.6647, 0.8318, 0.9999], ["Ga", 0.506, 1.0, 0.9993], ["Ga", 0.6664, 0.3323, 0.9985], ["Ga", 0.8311, 0.6672, 0.0002], ["Ga", 0.8361, 0.1725, 0.9998], ["N", 0.1662, 0.6679, 0.0134], ["N", 0.3355, 0.9988, 0.0129], ["N", 0.1691, 0.1651, 0.0127], ["N", 0.3344, 0.501, 0.0143], ["N", 0.4997, 0.8312, 0.014], ["N", 0.4995, 0.3323, 0.0133], ["N", 0.665, 0.6662, 0.0137], ["N", 0.8324, 0.0011, 0.013], ["N", 0.6688, 0.1686, 0.0135], ["N", 0.8326, 0.5008, 0.0134], ["N", 0.0004, 0.8344, 0.013], ["N", 0.0035, 0.337, 0.0138], ["Ga", 0.1666, 0.6669, 0.0548], ["Ga", 0.3338, 0.9999, 0.0544], ["Ga", 0.1675, 0.1663, 0.0546], ["Ga", 0.3339, 0.5005, 0.0552], ["Ga", 0.5, 0.8332, 0.0549], ["Ga", 0.5001, 0.3331, 0.0546], ["Ga", 0.6663, 0.6666, 0.0549], ["Ga", 0.8331, 0.0002, 0.0546], ["Ga", 0.6669, 0.1671, 0.0546], ["Ga", 0.8329, 0.4997, 0.0547], ["Ga", 0.0003, 0.8334, 0.0546], ["Ga", 0.0004, 0.3339, 0.055], ["N", 0.0, 0.5, 0.0686], ["N", 0.1667, 0.8333, 0.0686], ["N", 0.0, 0.0, 0.0686], ["N", 0.1667, 0.3333, 0.0686], ["N", 0.3333, 0.6667, 0.0686], ["N", 0.3333, 0.1667, 0.0686], ["N", 0.5, 0.5, 0.0686], ["N", 0.6667, 0.8333, 0.0686], ["N", 0.5, 0.0, 0.0686], ["N", 0.6667, 0.3333, 0.0686], ["N", 0.8333, 0.6667, 0.0686], ["N", 0.8333, 0.1667, 0.0686], ["Ga", 0.0, 0.5, 0.1101], ["Ga", 0.1667, 0.8333, 0.1101], ["Ga", 0.0, 0.0, 0.1101], ["Ga", 0.1667, 0.3333, 0.1101], ["Ga", 0.3333, 0.6667, 0.1101], ["Ga", 0.3333, 0.1667, 0.1101], ["Ga", 0.5, 0.5, 0.1101], ["Ga", 0.6667, 0.8333, 0.1101], ["Ga", 0.5, 0.0, 0.1101], ["Ga", 0.6667, 0.3333, 0.1101], ["Ga", 0.8333, 0.6667, 0.1101], ["Ga", 0.8333, 0.1667, 0.1101], ["N", 0.1667, 0.6667, 0.1236], ["N", 0.3333, 1.0, 0.1236], ["N", 0.1667, 0.1667, 0.1236], ["N", 0.3333, 0.5, 0.1236], ["N", 0.5, 0.8333, 0.1236], ["N", 0.5, 0.3333, 0.1236], ["N", 0.6667, 0.6667, 0.1236], ["N", 0.8333, 1.0, 0.1236], ["N", 0.6667, 0.1667, 0.1236], ["N", 0.8333, 0.5, 0.1236], ["N", 0.0, 0.8333, 0.1236], ["N", 1.0, 0.3333, 0.1236], ["Ga", 0.1667, 0.6667, 0.1651], ["Ga", 0.3333, 1.0, 0.1651], ["Ga", 0.1667, 0.1667, 0.1651], ["Ga", 0.3333, 0.5, 0.1651], ["Ga", 0.5, 0.8333, 0.1651], ["Ga", 0.5, 0.3333, 0.1651], ["Ga", 0.6667, 0.6667, 0.1651], ["Ga", 0.8333, 1.0, 0.1651], ["Ga", 0.6667, 0.1667, 0.1651], ["Ga", 0.8333, 0.5, 0.1651], ["Ga", 0.0, 0.8333, 0.1651], ["Ga", 1.0, 0.3333, 0.1651], ["N", 0.0, 0.5, 0.1786], ["N", 0.1667, 0.8333, 0.1786], ["N", 0.0, 0.0, 0.1786], ["N", 0.1667, 0.3333, 0.1786], ["N", 0.3333, 0.6667, 0.1786], ["N", 0.3333, 0.1667, 0.1786], ["N", 0.5, 0.5, 0.1786], ["N", 0.6667, 0.8333, 0.1786], ["N", 0.5, 0.0, 0.1786], ["N", 0.6667, 0.3333, 0.1786], ["N", 0.8333, 0.6667, 0.1786], ["N", 0.8333, 0.1667, 0.1786], ["Ga", 0.0, 0.5, 0.2201], ["Ga", 0.1667, 0.8333, 0.2201], ["Ga", 0.0, 0.0, 0.2201], ["Ga", 0.1667, 0.3333, 0.2201], ["Ga", 0.3333, 0.6667, 0.2201], ["Ga", 0.3333, 0.1667, 0.2201], ["Ga", 0.5, 0.5, 0.2201], ["Ga", 0.6667, 0.8333, 0.2201], ["Ga", 0.5, 0.0, 0.2201], ["Ga", 0.6667, 0.3333, 0.2201], ["Ga", 0.8333, 0.6667, 0.2201], ["Ga", 0.8333, 0.1667, 0.2201], ["N", 0.1667, 0.6667, 0.2337], ["N", 0.3333, 1.0, 0.2337], ["N", 0.1667, 0.1667, 0.2337], ["N", 0.3333, 0.5, 0.2337], ["N", 0.5, 0.8333, 0.2337], ["N", 0.5, 0.3333, 0.2337], ["N", 0.6667, 0.6667, 0.2337], ["N", 0.8333, 1.0, 0.2337], ["N", 0.6667, 0.1667, 0.2337], ["N", 0.8333, 0.5, 0.2337], ["N", 0.0, 0.8333, 0.2337], ["N", 1.0, 0.3333, 0.2337], ["H", 0.3333, 1.0, 0.2553], ["H", 0.1667, 0.1667, 0.2553], ["H", 0.3333, 0.5, 0.2553], ["H", 0.5, 0.8333, 0.2553], ["H", 0.6667, 0.6667, 0.2553], ["H", 0.6667, 0.1667, 0.2553], ["H", 0.8333, 0.5, 0.2553], ["H", 0.0, 0.8333, 0.2553], ["H", 1.0, 0.3333, 0.2553], ["O", 0.1645, 0.4756, 0.9156], ["O", 0.6571, 0.0268, 0.6876], ["Mg", 0.1506, 0.6555, 0.654], ["O", 0.2912, 0.4544, 0.8559], ["Mg", 0.353, 0.9855, 0.9438], ["Mg", 0.0099, 0.005, 0.8774], ["Y", 0.1798, 0.1741, 0.9359], ["O", 0.8625, 0.1923, 0.9612], ["O", 0.8235, 0.3336, 0.6866], ["O", 0.828, 0.1654, 0.635], ["Mg", 0.8814, 0.1199, 0.8178], ["Mg", 0.9105, 0.3937, 0.8351], ["O", 0.5098, 0.0151, 0.6339], ["Mg", 0.1329, 0.3627, 0.883], ["Y", 0.6302, 0.8788, 0.7647], ["O", 0.5327, 0.7952, 0.8559], ["Mg", 0.4925, 0.5395, 0.7102], ["Y", 0.9914, 0.8305, 0.9331], ["O", 0.6331, 0.4356, 0.7967], ["Mg", 0.6515, 0.6553, 0.9404], ["O", 0.1553, 0.0091, 0.905], ["Y", 0.3114, 0.4973, 0.6577], ["Mg", 0.6747, 0.1762, 0.6567], ["O", 0.35, 0.1594, 0.9585], ["Y", 0.6584, 0.2518, 0.7763], ["Y", 0.5354, 0.539, 0.7736], ["O", 0.8208, 0.4264, 0.7441], ["O", 0.6794, 0.8432, 0.6344], ["O", 0.4091, 0.0287, 0.8652], ["Mg", 0.7741, 0.7783, 0.7227], ["Mg", 0.6772, 0.3581, 0.7124], ["O", 0.995, 0.0042, 0.9598], ["Y", 0.0167, 0.5299, 0.7125], ["O", 0.1632, 0.0263, 0.684], ["O", 0.3302, 0.3346, 0.681], ["Y", 0.8113, 0.0138, 0.9367], ["O", 0.9946, 0.2844, 0.8503], ["Y", 0.9855, 0.9704, 0.7738], ["Mg", 0.3378, 0.5091, 0.9407], ["O", 0.5185, 0.6702, 0.9119], ["Y", 0.4889, 0.0116, 0.7201], ["O", 0.1491, 0.3219, 0.6327], ["Mg", 0.213, 0.291, 0.7679], ["O", 0.6804, 0.3366, 0.634], ["Mg", 0.6671, 0.678, 0.6566], ["O", 0.2875, 0.778, 0.8148], ["O", 0.7054, 0.6461, 0.8548], ["O", 0.6596, 0.8268, 0.9602], ["O", 0.8538, 0.9806, 0.7344], ["O", 0.8159, 0.6516, 0.6349], ["O", 0.4835, 0.3159, 0.8554], ["O", 0.4905, 0.4966, 0.9608], ["O", 0.6796, 0.009, 0.8979], ["O", 0.3797, 0.404, 0.7408], ["O", 0.8443, 0.8609, 0.9075], ["Y", 0.5109, 0.3508, 0.6556], ["Mg", 0.9915, 0.3275, 0.6554], ["Mg", 0.7513, 0.5276, 0.8304], ["O", 0.7777, 0.4102, 0.8609], ["Y", 0.3345, 0.2127, 0.7171], ["O", 0.9938, 0.6484, 0.6798], ["Mg", 0.1574, 0.1709, 0.655], ["O", 0.6655, 0.3451, 0.9602], ["Mg", 0.3183, 0.151, 0.8788], ["O", 0.9933, 0.5028, 0.9604], ["O", 0.9624, 0.6362, 0.9119], ["O", 0.7944, 0.9415, 0.7966], ["O", 0.058, 0.1875, 0.795], ["O", 0.1268, 0.8792, 0.7863], ["Mg", 0.4465, 0.3088, 0.8155], ["O", 0.3263, 0.6589, 0.961], ["O", 0.1612, 0.8243, 0.6332], ["Mg", 0.2547, 0.793, 0.7736], ["O", 0.1795, 0.1016, 0.8468], ["O", 0.6868, 0.1018, 0.7487], ["O", 0.0064, 0.1734, 0.9045], ["O", 0.1156, 0.6474, 0.7497], ["Mg", 0.0153, 0.034, 0.7076], ["Y", 0.9894, 0.8248, 0.6597], ["Y", 0.5982, 0.2038, 0.8486], ["O", 0.823, 0.6714, 0.9609], ["Y", 0.2667, 0.9634, 0.8245], ["O", 0.1805, 0.3408, 0.9618], ["O", 0.5419, 0.7034, 0.7995], ["O", 0.8331, 0.8435, 0.6834], ["Y", 0.3715, 0.6506, 0.8289], ["O", 0.5014, 0.6575, 0.6793], ["O", 0.35, 0.8625, 0.6858], ["Mg", 0.7012, 0.8146, 0.8295], ["O", 0.7584, 0.2146, 0.8162], ["O", 0.4626, 0.1429, 0.808], ["Y", 0.1647, 0.662, 0.9303], ["Y", 0.4944, 0.4966, 0.8812], ["Y", 0.8319, 0.1534, 0.7142], ["O", 0.9251, 0.551, 0.8143], ["Mg", 0.8439, 0.0082, 0.6538], ["O", 0.1423, 0.1244, 0.7413], ["Mg", 0.6795, 0.8248, 0.885], ["Mg", 0.4869, 0.8164, 0.9419], ["Y", 0.5071, 0.84, 0.6612], ["O", 0.6553, 0.5026, 0.9137], ["O", 0.3251, 0.6792, 0.6336], ["O", 0.341, 0.388, 0.7999], ["Y", 0.3279, 0.0044, 0.6575], ["O", 0.3561, 0.8449, 0.9153], ["O", 0.3248, 0.1763, 0.6326], ["O", 0.9962, 0.492, 0.6329], ["O", 0.638, 0.494, 0.6912], ["Mg", 0.1777, 0.2767, 0.8296], ["O", 0.8476, 0.7449, 0.7577], ["O", 0.5104, 0.9859, 0.9612], ["Y", 0.9397, 0.6278, 0.7731], ["O", 0.1687, 0.8369, 0.9594], ["O", 0.0019, 0.0036, 0.6334], ["O", 0.4315, 0.8735, 0.755], ["Mg", 0.8032, 0.5657, 0.8861], ["O", 0.5042, 0.5179, 0.6322], ["O", 0.3563, 0.3139, 0.9084], ["O", 0.4958, 0.1777, 0.6838], ["O", 0.139, 0.4962, 0.6805], ["O", 0.9852, 0.1594, 0.6817], ["O", 0.5874, 0.6919, 0.7384], ["Mg", 0.8543, 0.1308, 0.8766], ["Mg", 0.4765, 0.9084, 0.8829], ["Mg", 0.5127, 0.349, 0.9408], ["O", 0.8435, 0.9792, 0.8535], ["Mg", 0.0237, 0.3533, 0.9456], ["O", 0.5151, 0.2159, 0.7388], ["Mg", 0.8442, 0.4974, 0.6541], ["Mg", 0.8235, 0.506, 0.944]]}, "structure_after_r2scan": {"lattice_angstrom": [[9.567, 5.524, 0.0], [-9.567, 5.524, 0.0], [0.0, 0.0, 47.197]], "sites_fractional": [["Ga", 0.9984, 0.4981, 0.5941], ["Ga", 0.1642, 0.8313, 0.5939], ["Ga", 0.9995, 0.0012, 0.5944], ["Ga", 0.1615, 0.3307, 0.5939], ["Ga", 0.3314, 0.6696, 0.5943], ["Ga", 0.3309, 0.1687, 0.5936], ["Ga", 0.4999, 0.5044, 0.5935], ["Ga", 0.6686, 0.836, 0.5951], ["Ga", 0.5017, 0.003, 0.5946], ["Ga", 0.6694, 0.3341, 0.5945], ["Ga", 0.8287, 0.664, 0.5953], ["Ga", 0.832, 0.1673, 0.5957], ["N", 0.1647, 0.6662, 0.5805], ["N", 0.3324, 0.0004, 0.5814], ["N", 0.165, 0.1668, 0.5802], ["N", 0.3301, 0.5007, 0.5813], ["N", 0.5006, 0.835, 0.5815], ["N", 0.5014, 0.3355, 0.5814], ["N", 0.6671, 0.6698, 0.5808], ["N", 0.8333, 0.0021, 0.5812], ["N", 0.667, 0.1678, 0.5809], ["N", 0.8328, 0.5013, 0.5809], ["N", 0.9968, 0.8318, 0.5815], ["N", 0.9966, 0.3317, 0.5805], ["Ga", 0.1663, 0.6664, 0.5394], ["Ga", 0.3334, 1.0, 0.5397], ["Ga", 0.1662, 0.1666, 0.5392], ["Ga", 0.3326, 0.5001, 0.5397], ["Ga", 0.5004, 0.8337, 0.5399], ["Ga", 0.5006, 0.3337, 0.5397], ["Ga", 0.6674, 0.6677, 0.5395], ["Ga", 0.8333, 0.0006, 0.5398], ["Ga", 0.6672, 0.1669, 0.5396], ["Ga", 0.8334, 0.5005, 0.5396], ["Ga", 0.9992, 0.8329, 0.5398], ["Ga", 0.9991, 0.3327, 0.5395], ["N", 0.0, 0.5, 0.5259], ["N", 0.1667, 0.8333, 0.5259], ["N", 0.0, 0.0, 0.5259], ["N", 0.1667, 0.3333, 0.5259], ["N", 0.3333, 0.6667, 0.5259], ["N", 0.3333, 0.1667, 0.5259], ["N", 0.5, 0.5, 0.5259], ["N", 0.6667, 0.8333, 0.5259], ["N", 0.5, 0.0, 0.5259], ["N", 0.6667, 0.3333, 0.5259], ["N", 0.8333, 0.6667, 0.5259], ["N", 0.8333, 0.1667, 0.5259], ["Ga", 0.0, 0.5, 0.4844], ["Ga", 0.1667, 0.8333, 0.4844], ["Ga", 0.0, 0.0, 0.4844], ["Ga", 0.1667, 0.3333, 0.4844], ["Ga", 0.3333, 0.6667, 0.4844], ["Ga", 0.3333, 0.1667, 0.4844], ["Ga", 0.5, 0.5, 0.4844], ["Ga", 0.6667, 0.8333, 0.4844], ["Ga", 0.5, 0.0, 0.4844], ["Ga", 0.6667, 0.3333, 0.4844], ["Ga", 0.8333, 0.6667, 0.4844], ["Ga", 0.8333, 0.1667, 0.4844], ["N", 0.1667, 0.6667, 0.4709], ["N", 0.3333, 1.0, 0.4709], ["N", 0.1667, 0.1667, 0.4709], ["N", 0.3333, 0.5, 0.4709], ["N", 0.5, 0.8333, 0.4709], ["N", 0.5, 0.3333, 0.4709], ["N", 0.6667, 0.6667, 0.4709], ["N", 0.8333, 1.0, 0.4709], ["N", 0.6667, 0.1667, 0.4709], ["N", 0.8333, 0.5, 0.4709], ["N", 0.0, 0.8333, 0.4709], ["N", 1.0, 0.3333, 0.4709], ["Ga", 0.1667, 0.6667, 0.4294], ["Ga", 0.3333, 1.0, 0.4294], ["Ga", 0.1667, 0.1667, 0.4294], ["Ga", 0.3333, 0.5, 0.4294], ["Ga", 0.5, 0.8333, 0.4294], ["Ga", 0.5, 0.3333, 0.4294], ["Ga", 0.6667, 0.6667, 0.4294], ["Ga", 0.8333, 1.0, 0.4294], ["Ga", 0.6667, 0.1667, 0.4294], ["Ga", 0.8333, 0.5, 0.4294], ["Ga", 0.0, 0.8333, 0.4294], ["Ga", 1.0, 0.3333, 0.4294], ["N", 0.0, 0.5, 0.4158], ["N", 0.1667, 0.8333, 0.4158], ["N", 0.0, 0.0, 0.4158], ["N", 0.1667, 0.3333, 0.4158], ["N", 0.3333, 0.6667, 0.4158], ["N", 0.3333, 0.1667, 0.4158], ["N", 0.5, 0.5, 0.4158], ["N", 0.6667, 0.8333, 0.4158], ["N", 0.5, 0.0, 0.4158], ["N", 0.6667, 0.3333, 0.4158], ["N", 0.8333, 0.6667, 0.4158], ["N", 0.8333, 0.1667, 0.4158], ["Ga", 0.0, 0.5, 0.3744], ["Ga", 0.1667, 0.8333, 0.3744], ["Ga", 0.0, 0.0, 0.3744], ["Ga", 0.1667, 0.3333, 0.3744], ["Ga", 0.3333, 0.6667, 0.3744], ["Ga", 0.3333, 0.1667, 0.3744], ["Ga", 0.5, 0.5, 0.3744], ["Ga", 0.6667, 0.8333, 0.3744], ["Ga", 0.5, 0.0, 0.3744], ["Ga", 0.6667, 0.3333, 0.3744], ["Ga", 0.8333, 0.6667, 0.3744], ["Ga", 0.8333, 0.1667, 0.3744], ["N", 0.1667, 0.6667, 0.3608], ["N", 0.3333, 1.0, 0.3608], ["N", 0.1667, 0.1667, 0.3608], ["N", 0.3333, 0.5, 0.3608], ["N", 0.5, 0.8333, 0.3608], ["N", 0.5, 0.3333, 0.3608], ["N", 0.6667, 0.6667, 0.3608], ["N", 0.8333, 1.0, 0.3608], ["N", 0.6667, 0.1667, 0.3608], ["N", 0.8333, 0.5, 0.3608], ["N", 0.0, 0.8333, 0.3608], ["N", 1.0, 0.3333, 0.3608], ["H", 0.3333, 1.0, 0.3392], ["H", 0.1667, 0.1667, 0.3392], ["H", 0.3333, 0.5, 0.3392], ["H", 0.5, 0.8333, 0.3392], ["H", 0.6667, 0.6667, 0.3392], ["H", 0.6667, 0.1667, 0.3392], ["H", 0.8333, 0.5, 0.3392], ["H", 0.0, 0.8333, 0.3392], ["H", 1.0, 0.3333, 0.3392], ["Ga", 0.9998, 0.5018, 0.0002], ["Ga", 0.1679, 0.8334, 0.9994], ["Ga", 0.9994, 0.0005, 0.9998], ["Ga", 0.1711, 0.335, 0.0013], ["Ga", 0.3329, 0.6659, 0.0004], ["Ga", 0.3388, 0.1651, 0.9991], ["Ga", 0.4991, 0.4987, 0.0002], ["Ga", 0.665, 0.8315, 0.0001], ["Ga", 0.5064, 0.9997, 0.9996], ["Ga", 0.667, 0.3322, 0.9988], ["Ga", 0.8317, 0.6671, 0.0004], ["Ga", 0.8366, 0.1722, 1.0], ["N", 0.1668, 0.6677, 0.0134], ["N", 0.336, 0.9987, 0.013], ["N", 0.1698, 0.1652, 0.0127], ["N", 0.3351, 0.5013, 0.0143], ["N", 0.5002, 0.831, 0.0141], ["N", 0.5002, 0.3323, 0.0134], ["N", 0.6658, 0.6662, 0.0138], ["N", 0.8331, 0.001, 0.013], ["N", 0.6695, 0.1685, 0.0135], ["N", 0.8333, 0.5009, 0.0135], ["N", 0.0011, 0.8344, 0.013], ["N", 0.0042, 0.337, 0.0138], ["Ga", 0.1667, 0.6669, 0.0548], ["Ga", 0.3339, 0.9999, 0.0545], ["Ga", 0.1675, 0.1663, 0.0546], ["Ga", 0.334, 0.5006, 0.0552], ["Ga", 0.5, 0.8331, 0.055], ["Ga", 0.5001, 0.3331, 0.0546], ["Ga", 0.6664, 0.6666, 0.0549], ["Ga", 0.8331, 0.0002, 0.0546], ["Ga", 0.6669, 0.1671, 0.0547], ["Ga", 0.833, 0.4998, 0.0547], ["Ga", 0.0003, 0.8334, 0.0546], ["Ga", 0.0005, 0.334, 0.055], ["N", 0.0, 0.5, 0.0686], ["N", 0.1667, 0.8333, 0.0686], ["N", 0.0, 0.0, 0.0686], ["N", 0.1667, 0.3333, 0.0686], ["N", 0.3333, 0.6667, 0.0686], ["N", 0.3333, 0.1667, 0.0686], ["N", 0.5, 0.5, 0.0686], ["N", 0.6667, 0.8333, 0.0686], ["N", 0.5, 0.0, 0.0686], ["N", 0.6667, 0.3333, 0.0686], ["N", 0.8333, 0.6667, 0.0686], ["N", 0.8333, 0.1667, 0.0686], ["Ga", 0.0, 0.5, 0.1101], ["Ga", 0.1667, 0.8333, 0.1101], ["Ga", 0.0, 0.0, 0.1101], ["Ga", 0.1667, 0.3333, 0.1101], ["Ga", 0.3333, 0.6667, 0.1101], ["Ga", 0.3333, 0.1667, 0.1101], ["Ga", 0.5, 0.5, 0.1101], ["Ga", 0.6667, 0.8333, 0.1101], ["Ga", 0.5, 0.0, 0.1101], ["Ga", 0.6667, 0.3333, 0.1101], ["Ga", 0.8333, 0.6667, 0.1101], ["Ga", 0.8333, 0.1667, 0.1101], ["N", 0.1667, 0.6667, 0.1236], ["N", 0.3333, 1.0, 0.1236], ["N", 0.1667, 0.1667, 0.1236], ["N", 0.3333, 0.5, 0.1236], ["N", 0.5, 0.8333, 0.1236], ["N", 0.5, 0.3333, 0.1236], ["N", 0.6667, 0.6667, 0.1236], ["N", 0.8333, 1.0, 0.1236], ["N", 0.6667, 0.1667, 0.1236], ["N", 0.8333, 0.5, 0.1236], ["N", 0.0, 0.8333, 0.1236], ["N", 1.0, 0.3333, 0.1236], ["Ga", 0.1667, 0.6667, 0.1651], ["Ga", 0.3333, 1.0, 0.1651], ["Ga", 0.1667, 0.1667, 0.1651], ["Ga", 0.3333, 0.5, 0.1651], ["Ga", 0.5, 0.8333, 0.1651], ["Ga", 0.5, 0.3333, 0.1651], ["Ga", 0.6667, 0.6667, 0.1651], ["Ga", 0.8333, 1.0, 0.1651], ["Ga", 0.6667, 0.1667, 0.1651], ["Ga", 0.8333, 0.5, 0.1651], ["Ga", 0.0, 0.8333, 0.1651], ["Ga", 1.0, 0.3333, 0.1651], ["N", 0.0, 0.5, 0.1786], ["N", 0.1667, 0.8333, 0.1786], ["N", 0.0, 0.0, 0.1786], ["N", 0.1667, 0.3333, 0.1786], ["N", 0.3333, 0.6667, 0.1786], ["N", 0.3333, 0.1667, 0.1786], ["N", 0.5, 0.5, 0.1786], ["N", 0.6667, 0.8333, 0.1786], ["N", 0.5, 0.0, 0.1786], ["N", 0.6667, 0.3333, 0.1786], ["N", 0.8333, 0.6667, 0.1786], ["N", 0.8333, 0.1667, 0.1786], ["Ga", 0.0, 0.5, 0.2201], ["Ga", 0.1667, 0.8333, 0.2201], ["Ga", 0.0, 0.0, 0.2201], ["Ga", 0.1667, 0.3333, 0.2201], ["Ga", 0.3333, 0.6667, 0.2201], ["Ga", 0.3333, 0.1667, 0.2201], ["Ga", 0.5, 0.5, 0.2201], ["Ga", 0.6667, 0.8333, 0.2201], ["Ga", 0.5, 0.0, 0.2201], ["Ga", 0.6667, 0.3333, 0.2201], ["Ga", 0.8333, 0.6667, 0.2201], ["Ga", 0.8333, 0.1667, 0.2201], ["N", 0.1667, 0.6667, 0.2337], ["N", 0.3333, 1.0, 0.2337], ["N", 0.1667, 0.1667, 0.2337], ["N", 0.3333, 0.5, 0.2337], ["N", 0.5, 0.8333, 0.2337], ["N", 0.5, 0.3333, 0.2337], ["N", 0.6667, 0.6667, 0.2337], ["N", 0.8333, 1.0, 0.2337], ["N", 0.6667, 0.1667, 0.2337], ["N", 0.8333, 0.5, 0.2337], ["N", 0.0, 0.8333, 0.2337], ["N", 1.0, 0.3333, 0.2337], ["H", 0.3333, 1.0, 0.2553], ["H", 0.1667, 0.1667, 0.2553], ["H", 0.3333, 0.5, 0.2553], ["H", 0.5, 0.8333, 0.2553], ["H", 0.6667, 0.6667, 0.2553], ["H", 0.6667, 0.1667, 0.2553], ["H", 0.8333, 0.5, 0.2553], ["H", 0.0, 0.8333, 0.2553], ["H", 1.0, 0.3333, 0.2553], ["O", 0.1644, 0.4734, 0.9158], ["O", 0.6559, 0.0258, 0.6877], ["Mg", 0.1493, 0.654, 0.654], ["O", 0.2912, 0.451, 0.8563], ["Mg", 0.3533, 0.9838, 0.9438], ["Mg", 0.0097, 0.0015, 0.8775], ["Y", 0.1804, 0.1734, 0.936], ["O", 0.8648, 0.1907, 0.9614], ["O", 0.8228, 0.3325, 0.6866], ["O", 0.8274, 0.1646, 0.635], ["Mg", 0.8803, 0.1162, 0.8178], ["Mg", 0.908, 0.3896, 0.835], ["O", 0.5086, 0.0141, 0.634], ["Mg", 0.1324, 0.3608, 0.8831], ["Y", 0.6293, 0.8764, 0.7648], ["O", 0.5324, 0.7906, 0.8562], ["Mg", 0.4899, 0.5374, 0.7105], ["Y", 0.9929, 0.8296, 0.9332], ["O", 0.6303, 0.4316, 0.7969], ["Mg", 0.6527, 0.6542, 0.9404], ["O", 0.1557, 0.0076, 0.9052], ["Y", 0.3104, 0.4966, 0.6578], ["Mg", 0.6736, 0.1749, 0.6567], ["O", 0.3502, 0.1583, 0.9588], ["Y", 0.6563, 0.2486, 0.7762], ["Y", 0.5324, 0.5353, 0.7738], ["O", 0.8187, 0.4232, 0.7442], ["O", 0.6788, 0.8429, 0.6346], ["O", 0.4093, 0.026, 0.8654], ["Mg", 0.7722, 0.776, 0.7227], ["Mg", 0.675, 0.3552, 0.7123], ["O", 0.9964, 0.003, 0.9599], ["Y", 0.016, 0.5296, 0.7126], ["O", 0.162, 0.0246, 0.6841], ["O", 0.3289, 0.3339, 0.681], ["Y", 0.8123, 0.0123, 0.9368], ["O", 0.9934, 0.2813, 0.8504], ["Y", 0.9842, 0.966, 0.7737], ["Mg", 0.3398, 0.5093, 0.9406], ["O", 0.5185, 0.6675, 0.9123], ["Y", 0.4872, 0.0089, 0.7204], ["O", 0.1478, 0.3208, 0.633], ["Mg", 0.2127, 0.2848, 0.7683], ["O", 0.6798, 0.3359, 0.6342], ["Mg", 0.666, 0.6774, 0.6568], ["O", 0.2869, 0.7741, 0.8154], ["O", 0.7054, 0.6431, 0.8552], ["O", 0.6604, 0.8261, 0.9604], ["O", 0.8516, 0.9784, 0.7347], ["O", 0.8147, 0.65, 0.6351], ["O", 0.4834, 0.3133, 0.8557], ["O", 0.4915, 0.4959, 0.9611], ["O", 0.6798, 0.0059, 0.8981], ["O", 0.3768, 0.3998, 0.741], ["O", 0.8436, 0.8575, 0.908], ["Y", 0.5101, 0.3503, 0.6557], ["Mg", 0.9901, 0.3264, 0.6556], ["Mg", 0.7487, 0.5233, 0.8306], ["O", 0.7758, 0.4062, 0.8611], ["Y", 0.3332, 0.2108, 0.7169], ["O", 0.9929, 0.6478, 0.6799], ["Mg", 0.1563, 0.1699, 0.6553], ["O", 0.6666, 0.3446, 0.9606], ["Mg", 0.3181, 0.1484, 0.8789], ["O", 0.9938, 0.502, 0.9606], ["O", 0.9634, 0.6354, 0.9119], ["O", 0.7936, 0.9373, 0.7968], ["O", 0.0573, 0.1835, 0.7953], ["O", 0.1241, 0.8742, 0.7871], ["Mg", 0.4441, 0.305, 0.8158], ["O", 0.3269, 0.6579, 0.9612], ["O", 0.1607, 0.8235, 0.6335], ["Mg", 0.2534, 0.7882, 0.7741], ["O", 0.179, 0.0984, 0.847], ["O", 0.685, 0.099, 0.7485], ["O", 0.0063, 0.171, 0.9046], ["O", 0.1139, 0.6397, 0.7505], ["Mg", 0.0131, 0.031, 0.7076], ["Y", 0.9886, 0.8237, 0.6597], ["Y", 0.5968, 0.1999, 0.8483], ["O", 0.8242, 0.6707, 0.9611], ["Y", 0.2653, 0.9588, 0.8249], ["O", 0.1819, 0.3404, 0.962], ["O", 0.541, 0.7003, 0.7997], ["O", 0.8325, 0.8418, 0.6836], ["Y", 0.3707, 0.6465, 0.8291], ["O", 0.4999, 0.657, 0.6797], ["O", 0.3494, 0.8619, 0.6861], ["Mg", 0.7006, 0.8113, 0.8298], ["O", 0.7569, 0.2107, 0.8159], ["O", 0.4608, 0.1394, 0.8082], ["Y", 0.1649, 0.6603, 0.9303], ["Y", 0.4942, 0.4937, 0.8814], ["Y", 0.8306, 0.1518, 0.7141], ["O", 0.9229, 0.5479, 0.8145], ["Mg", 0.8438, 0.0076, 0.6538], ["O", 0.1414, 0.1203, 0.7415], ["Mg", 0.6798, 0.8216, 0.8852], ["Mg", 0.4873, 0.8146, 0.9419], ["Y", 0.5061, 0.8394, 0.6613], ["O", 0.6565, 0.5007, 0.914], ["O", 0.3246, 0.6786, 0.6338], ["O", 0.3392, 0.3852, 0.8002], ["Y", 0.3274, 0.0037, 0.6576], ["O", 0.3567, 0.8427, 0.9154], ["O", 0.3246, 0.1757, 0.6328], ["O", 0.996, 0.4913, 0.6329], ["O", 0.6338, 0.4904, 0.6918], ["Mg", 0.1761, 0.2736, 0.8299], ["O", 0.852, 0.7445, 0.7569], ["O", 0.5095, 0.9835, 0.9615], ["Y", 0.938, 0.6236, 0.7731], ["O", 0.1693, 0.8354, 0.9595], ["O", 0.0014, 0.0028, 0.6335], ["O", 0.4305, 0.8714, 0.7554], ["Mg", 0.8034, 0.5632, 0.8861], ["O", 0.5031, 0.5177, 0.6325], ["O", 0.3571, 0.3126, 0.9087], ["O", 0.4953, 0.177, 0.6839], ["O", 0.1378, 0.4944, 0.6808], ["O", 0.9837, 0.1576, 0.682], ["O", 0.5864, 0.6886, 0.7389], ["Mg", 0.8544, 0.1276, 0.8767], ["Mg", 0.4772, 0.9056, 0.8829], ["Mg", 0.5136, 0.3482, 0.9411], ["O", 0.8431, 0.9759, 0.8538], ["Mg", 0.0246, 0.3525, 0.9458], ["O", 0.5126, 0.2125, 0.7391], ["Mg", 0.8444, 0.496, 0.6541], ["Mg", 0.8233, 0.505, 0.9439]]}, "definitions": "The barrier for holes is the channel's valence edge less the insulator's, and that for electrons is the insulator's conduction edge less the channel's. By our own rule, the glass's valence edge passes over one filled level for every 20 anions, which in oxides usually puts it 0.2 to 0.7 eV under the highest, and with nitrogen can put it further. Its conduction edge passes over up to as many empty levels that are spread over fewer than ten atoms.", "notes_on_the_results": {"known_limit": "Against 12 measured cases on GaN and SiC, ten of this method's conduction edges were within about 0.8 eV, as often high as low. MgO's was about 3 eV too low, and that of an oxide of Al and Ti 1.5 eV too high. So a change in the barrier for electrons between insulators was no better than predicting none. "}, "run_times": ["r²SCAN and HSE06 on the channel's crystal (4 atoms): 11 s on 16 vCPUs (Intel Xeon).", "melt, quench and vibrations of the glass with PET-MAD, 6 runs (110 atoms): 3,032 to 3,095 s each on 4 vCPUs (AMD EPYC).", "r²SCAN relaxation of the glass in the DFT code, 6 runs (110 atoms): 83 to 278 s each on 16 vCPUs (AMD EPYC, Intel Xeon).", "levels of the glass in the DFT code, once with HSE06 and twice with dielectric-dependent PBE0, 6 runs (110 atoms): 227 to 669 s each on 16 vCPUs (AMD EPYC, Intel Xeon).", "melt and quench of the insulator on the channel with PET-MAD, 10 runs (298 atoms): 686 to 2,311 s each on 16 vCPUs (AMD EPYC, Intel Xeon).", "r²SCAN relaxation of the stack in the DFT code, 10 runs (388 atoms): 307 to 519 s each on 16 vCPUs (AMD EPYC, Intel Xeon)."]}